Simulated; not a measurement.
{"formula": "Na3Y2BiSe6", "space_group": "C2/m", "property": "refractive index and optical absorption", "method": {"name": "r²SCAN+rVV10 by independent particles, moved to HSE06's gap, without excitons, local fields, phonons or spin–orbit coupling", "program": "dft", "known_error": "In our tests on 54 crystals with direct gaps over 1.2 eV, it missed the refractive index measured below the gap by 3% on average, while Abbe numbers were about a quarter too high, and absorption near the edge was often only half the measured."}, "notes": ["If p, d or f levels of Bi form a band edge, spin–orbit coupling mixes them, which can brighten a weak or forbidden transition, though not one that parity forbids, and can shrink the spread between polarisations.", "The onsets share the error of HSE06's gap. In our tests on 56 compounds of Tl, Pb or Bi, HSE06 without spin–orbit coupling missed the measured gap by 0.5 eV on average, and was usually too wide.", "Coordinates of k are in the reciprocal axes of the conventional cell.", "The remaining notes are on the crystal's structure and ground state.", "Without spin–orbit coupling, the gap in r²SCAN+rVV10 of a compound of Pb, Bi or Po can be far wider than the real one, as it is in PbTe and Bi₂Te₃.", "With spin–orbit coupling a gap in r²SCAN+rVV10 is usually too narrow, so it needn't be nearer the real one than the gap without."], "caution": "Some of these results are doubtful; see the notes after them.", "values": {"refractive_index_at_long_wavelengths": 2.56, "electronic_permittivity": 6.55, "refractive_index_at_589_nm": 2.77, "refractive_index_at_589_nm_by_polarisation": {"perpendicular to the ab plane": 2.62, "along b": 2.83, "along a": 2.83}, "birefringence_at_long_wavelengths": 0.157, "birefringence_at_589_nm": 0.21, "abbe_number": 9.7, "onset_of_direct_absorption_at_1_per_μm_eV": 3.55, "onset_above_band_gap_eV": 0.39, "onset_of_direct_absorption_at_10_per_μm_eV": 3.65, "direct_absorption_at_589_nm_per_μm": 0, "efficiency_of_an_ideal_solar_cell_0.5_μm_thick_by_direct_absorption_percent": 1.0}, "structure": {"cell": {"a": 7.176, "b": 12.43, "c": 7.288, "beta": 109.17}, "sites": [["Na", "2a", 0, 0, 0], ["Na", "4g", 0, 0.3374, 0], ["Y", "4h", 0, 0.1672, 0.5], ["Bi", "2d", 0, 0.5, 0.5], ["Se", "4i", 0.2385, 0, 0.7351], ["Se", "8j", 0.2486, 0.3302, 0.736]], "relaxed_in": "r²SCAN+rVV10", "starting_structure": "a calculated one from the Alexandria database"}, "ground_state": {"method": "r²SCAN+rVV10", "program": "dft", "energy_above_hull_meV_per_atom": 2, "magnetic_order": "none"}, "notes_on_the_results": {"notes": ["Every transition is moved up by 0.45 eV, which makes the least direct gap 3.51 eV, as in HSE06. The band gap in HSE06 is 3.16 eV, and without phonons nothing is absorbed between the two.", "The transition across r²SCAN+rVV10's least direct gap, at the zone-boundary point k = (0, 1, 0), is forbidden or nearly so: its Kane energy 2|p|²/m is under 0.01 eV. The first transition at that point whose mean Kane energy is 1 eV or more lies 0.31 eV higher.", "Some polarisation reaches 1 per μm at 3.51 eV, and at 3.62 eV all of them do, a spread of 0.11 eV. The first polarisation lies along b and the last at 6° from c, 90° apart.", "Up to 11 eV, the mean ε₂, smoothed by 0.1 eV, has peaks of 18 at 4.5 eV and 7.1 at 6.4 eV.", "Sunlight (AM1.5G) offers 1.2 mA/cm² above the band gap of 3.16 eV, of which a film 500 nm thick on a mirror, with no reflection at its front, absorbs 0.4 by direct transitions. With only the radiative loss of a perfect absorber with that gap, a film's efficiency would be 1.0%. With so indirect a gap a real film also absorbs with a phonon's help, as silicon does, and could be far more efficient.", "Spin–orbit coupling, which is left out, narrows the least direct gap by 0.80 eV, and may move the onsets by as much. The Abbe number would be lower, with the edge so near to blue light. A solar cell's efficiency could be far from this one."]}, "run_times": {"this_property": ["HSE06 single point with band energies (12 atoms, 36 k-points, bands at 7 k-points): 43 s on 16 vCPUs (Intel Xeon).", "r²SCAN+rVV10 single point with independent-particle optics (12 atoms, 4×4×4 k-mesh, 146 bands, k·p interpolation between the k-points): 3.0 min on 4 vCPUs (Intel Xeon).", "r²SCAN+rVV10 single point with independent-particle optics (12 atoms, 4×4×4 k-mesh, 1 k-point for the optics, 35 empty bands): 82 s on 4 vCPUs (Intel Xeon).", "Together these used 29 vCPU-minutes."]}}